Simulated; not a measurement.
{"series": "Al0.75Sc0.25N with n Ga on cation sites, in a cell of 48 formula units, as a film at +3% strain", "what_changes": "the number n", "about": "These values are gathered from the members' own records, and the series may have further members that aren't given here. A pair of members is compared in the methods that have both. The methods disagree on it if two put it in opposite orders, each by more than any stated margin, and it's otherwise too close to tell if one is within that margin. Signs are counted likewise. A percentage is null where the mean size is within the margin. Agreement between methods doesn't show that they're right.", "quantities": [{"quantity": "the wurtzite phase's gap, in eV", "methods_and_checks": ["DFT, from structures that the learned potential PET-MAD proposed. Each semilocal functional has its own relaxations, and any other method is a single point on those of r²SCAN+rVV10. A film is a bulk cell, strained from its own composition's stress-free wurtzite phase. The gap counts a defect's level. The nearest checks against measurements follow. The HSE06 gap, against AlScN, AlBN, AlYN and ZnMgO films: 12% off on 13 values (mark 10%); the changes are 39% off; 7 of 8 go the right way. This missed our marks."], "members": [{"member": "n = 0 (Al36Sc12N48)", "r²SCAN+rVV10": 3.26, "r²SCAN": 3.31, "PBEsol": 2.73, "LDA": 2.66, "HSE06": 4.14}, {"member": "n = 4 (Al32Sc12Ga4N48)", "r²SCAN+rVV10": 3.3, "r²SCAN": 3.36, "PBEsol": 2.81, "LDA": 2.75, "HSE06": 4.18}, {"member": "n = 8 (Al28Sc12Ga8N48)", "r²SCAN+rVV10": 3.33, "r²SCAN": 3.38, "PBEsol": 2.85, "LDA": 2.8, "HSE06": 4.21}], "agreement": {"margin": 0.03, "all methods": {"on_each_member's_sign": {"agree": 3, "disagree": 0}, "on_each_pair's_order": {"agree": 2, "disagree": 0, "too_close_to_tell": 1}}, "r²SCAN against r²SCAN+rVV10": {"on_each_member's_sign": {"agree": 3, "disagree": 0}, "on_each_pair's_order": {"agree": 2, "disagree": 0, "too_close_to_tell": 1}, "mean_difference": 0.0533, "mean_absolute_difference_as_percent_of_the_mean_size": 1.6, "mean_absolute_difference_in_changes_between_members_as_percent_of_their_mean_size": 14.3}, "PBEsol against r²SCAN+rVV10": {"on_each_member's_sign": {"agree": 3, "disagree": 0}, "on_each_pair's_order": {"agree": 2, "disagree": 0, "too_close_to_tell": 1}, "mean_difference": -0.5, "mean_absolute_difference_as_percent_of_the_mean_size": 15.2, "mean_absolute_difference_in_changes_between_members_as_percent_of_their_mean_size": 71.4}, "LDA against r²SCAN+rVV10": {"on_each_member's_sign": {"agree": 3, "disagree": 0}, "on_each_pair's_order": {"agree": 2, "disagree": 0, "too_close_to_tell": 1}, "mean_difference": -0.56, "mean_absolute_difference_as_percent_of_the_mean_size": 17.0, "mean_absolute_difference_in_changes_between_members_as_percent_of_their_mean_size": 100.0}, "HSE06 against r²SCAN+rVV10": {"on_each_member's_sign": {"agree": 3, "disagree": 0}, "on_each_pair's_order": {"agree": 2, "disagree": 0, "too_close_to_tell": 1}, "mean_difference": 0.88, "mean_absolute_difference_as_percent_of_the_mean_size": 26.7, "mean_absolute_difference_in_changes_between_members_as_percent_of_their_mean_size": 0.0}}}, {"quantity": "the barrier to uniform reversal by the layered hexagonal structure, in meV per formula unit", "methods_and_checks": ["DFT, from structures that the learned potential PET-MAD proposed. Each semilocal functional has its own relaxations, and any other method is a single point on those of r²SCAN+rVV10. A film is a bulk cell, strained from its own composition's stress-free wurtzite phase. A barrier is its top over the starting state, so it leaves out the larger climb from any lower structure on the way. Barriers have no measured values. The nearest checks against measurements follow, for r²SCAN+rVV10. The steepest slope of a uniform reversal's energy against its polarisation, in stress-free cells, against alloy films' coercive fields: 4.0 times as large on 9 values (mark 50%). This missed our marks. In clamped AlScN it's 6 times. Films switch by nuclei and moving walls. That slope's relative changes, against those of coercive fields: the changes are 39% off; 12 of 14 go the right way. This met our marks."], "members": [{"member": "n = 0 (Al36Sc12N48)", "r²SCAN+rVV10": 101.2, "r²SCAN": 111.4, "PBEsol": 68.4, "LDA": 60.3, "HSE06": 101.2}, {"member": "n = 4 (Al32Sc12Ga4N48)", "r²SCAN+rVV10": 126.2, "r²SCAN": 136.2, "PBEsol": 94.1, "LDA": 88.1, "HSE06": 127.8}, {"member": "n = 8 (Al28Sc12Ga8N48)", "r²SCAN+rVV10": 152.5, "r²SCAN": 162.4, "PBEsol": 121.1, "LDA": 116.9, "HSE06": 155.2}], "agreement": {"margin": 2.0, "all methods": {"on_each_member's_sign": {"agree": 3, "disagree": 0}, "on_each_pair's_order": {"agree": 3, "disagree": 0}}, "r²SCAN against r²SCAN+rVV10": {"on_each_member's_sign": {"agree": 3, "disagree": 0}, "on_each_pair's_order": {"agree": 3, "disagree": 0}, "mean_difference": 10.0, "mean_absolute_difference_as_percent_of_the_mean_size": 7.9, "mean_absolute_difference_in_changes_between_members_as_percent_of_their_mean_size": 0.6}, "PBEsol against r²SCAN+rVV10": {"on_each_member's_sign": {"agree": 3, "disagree": 0}, "on_each_pair's_order": {"agree": 3, "disagree": 0}, "mean_difference": -32.1, "mean_absolute_difference_as_percent_of_the_mean_size": 25.3, "mean_absolute_difference_in_changes_between_members_as_percent_of_their_mean_size": 2.7}, "LDA against r²SCAN+rVV10": {"on_each_member's_sign": {"agree": 3, "disagree": 0}, "on_each_pair's_order": {"agree": 3, "disagree": 0}, "mean_difference": -38.2, "mean_absolute_difference_as_percent_of_the_mean_size": 30.2, "mean_absolute_difference_in_changes_between_members_as_percent_of_their_mean_size": 10.3}, "HSE06 against r²SCAN+rVV10": {"on_each_member's_sign": {"agree": 3, "disagree": 0}, "on_each_pair's_order": {"agree": 3, "disagree": 0}, "mean_difference": 1.43, "mean_absolute_difference_as_percent_of_the_mean_size": 1.1, "mean_absolute_difference_in_changes_between_members_as_percent_of_their_mean_size": 5.3}}}, {"quantity": "the barrier on the lowest free path found, in meV per formula unit", "methods_and_checks": ["DFT, from structures that the learned potential PET-MAD proposed. Each semilocal functional has its own relaxations, and any other method is a single point on those of r²SCAN+rVV10. A film is a bulk cell, strained from its own composition's stress-free wurtzite phase. A barrier is its top over the starting state, so it leaves out the larger climb from any lower structure on the way. On a free path the rows of atoms needn't reverse in step, so its barrier depends on the cell's size. The main method is r²SCAN+rVV10. The other methods have only the saddle that is highest in the main one. Barriers have no measured values. The nearest checks against measurements follow, for r²SCAN+rVV10. The steepest slope of a uniform reversal's energy against its polarisation, in stress-free cells, against alloy films' coercive fields: 4.0 times as large on 9 values (mark 50%). This missed our marks. In clamped AlScN it's 6 times. Films switch by nuclei and moving walls. That slope's relative changes, against those of coercive fields: the changes are 39% off; 12 of 14 go the right way. This met our marks."], "members": [{"member": "n = 0 (Al36Sc12N48)", "r²SCAN+rVV10": 55.7, "r²SCAN": 55.5, "PBEsol": 49.1, "LDA": 48.8, "HSE06": 54.0}, {"member": "n = 4 (Al32Sc12Ga4N48)", "r²SCAN+rVV10": 56.5, "r²SCAN": 56.1, "PBEsol": 51.2, "LDA": 51.5, "HSE06": 54.8}, {"member": "n = 8 (Al28Sc12Ga8N48)", "r²SCAN+rVV10": 59.8, "r²SCAN": 59.0, "PBEsol": 54.7, "LDA": 55.6, "HSE06": 58.1}], "agreement": {"margin": 2.0, "all methods": {"on_each_member's_sign": {"agree": 3, "disagree": 0}, "on_each_pair's_order": {"agree": 2, "disagree": 0, "too_close_to_tell": 1}}, "r²SCAN against r²SCAN+rVV10": {"on_each_member's_sign": {"agree": 3, "disagree": 0}, "on_each_pair's_order": {"agree": 2, "disagree": 0, "too_close_to_tell": 1}, "mean_difference": -0.467, "mean_absolute_difference_as_percent_of_the_mean_size": 0.8, "mean_absolute_difference_in_changes_between_members_as_percent_of_their_mean_size": 14.6}, "PBEsol against r²SCAN+rVV10": {"on_each_member's_sign": {"agree": 3, "disagree": 0}, "on_each_pair's_order": {"agree": 2, "disagree": 0, "too_close_to_tell": 1}, "mean_difference": -5.67, "mean_absolute_difference_as_percent_of_the_mean_size": 9.9, "mean_absolute_difference_in_changes_between_members_as_percent_of_their_mean_size": 36.6}, "LDA against r²SCAN+rVV10": {"on_each_member's_sign": {"agree": 3, "disagree": 0}, "on_each_pair's_order": {"agree": 2, "disagree": 0, "too_close_to_tell": 1}, "mean_difference": -5.37, "mean_absolute_difference_as_percent_of_the_mean_size": 9.4, "mean_absolute_difference_in_changes_between_members_as_percent_of_their_mean_size": 65.9}, "HSE06 against r²SCAN+rVV10": {"on_each_member's_sign": {"agree": 3, "disagree": 0}, "on_each_pair's_order": {"agree": 2, "disagree": 0, "too_close_to_tell": 1}, "mean_difference": -1.7, "mean_absolute_difference_as_percent_of_the_mean_size": 3.0, "mean_absolute_difference_in_changes_between_members_as_percent_of_their_mean_size": 0.0}}}, {"quantity": "the polarisation that reverses by the layered hexagonal structure, in μC/cm²", "methods_and_checks": ["DFT, from structures that the learned potential PET-MAD proposed. Each semilocal functional has its own relaxations, and any other method is a single point on those of r²SCAN+rVV10. A film is a bulk cell, strained from its own composition's stress-free wurtzite phase. The nearest checks against measurements follow, for r²SCAN+rVV10. The polarisation, against the remanent one of AlScN, AlBN, AlYN, AlGdN, GaScN and ZnMgO films: 7% off on 15 values (mark 10%); the changes are 37% off; 6 of 6 go the right way. This met our marks."], "members": [{"member": "n = 0 (Al36Sc12N48)", "r²SCAN+rVV10": 96.6, "r²SCAN": 97.8, "PBEsol": 92.8, "LDA": 92.4}, {"member": "n = 4 (Al32Sc12Ga4N48)", "r²SCAN+rVV10": 98.7, "r²SCAN": 100.0, "PBEsol": 96.0, "LDA": 96.1}, {"member": "n = 8 (Al28Sc12Ga8N48)", "r²SCAN+rVV10": 100.9, "r²SCAN": 101.8, "PBEsol": 98.9, "LDA": 99.2}], "agreement": {"margin": 0.3, "all methods": {"on_each_member's_sign": {"agree": 3, "disagree": 0}, "on_each_pair's_order": {"agree": 3, "disagree": 0}}, "r²SCAN against r²SCAN+rVV10": {"on_each_member's_sign": {"agree": 3, "disagree": 0}, "on_each_pair's_order": {"agree": 3, "disagree": 0}, "mean_difference": 1.13, "mean_absolute_difference_as_percent_of_the_mean_size": 1.1, "mean_absolute_difference_in_changes_between_members_as_percent_of_their_mean_size": 9.3}, "PBEsol against r²SCAN+rVV10": {"on_each_member's_sign": {"agree": 3, "disagree": 0}, "on_each_pair's_order": {"agree": 3, "disagree": 0}, "mean_difference": -2.83, "mean_absolute_difference_as_percent_of_the_mean_size": 2.9, "mean_absolute_difference_in_changes_between_members_as_percent_of_their_mean_size": 41.9}, "LDA against r²SCAN+rVV10": {"on_each_member's_sign": {"agree": 3, "disagree": 0}, "on_each_pair's_order": {"agree": 3, "disagree": 0}, "mean_difference": -2.83, "mean_absolute_difference_as_percent_of_the_mean_size": 2.9, "mean_absolute_difference_in_changes_between_members_as_percent_of_their_mean_size": 58.1}}}]}